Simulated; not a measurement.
{"material": "amorphous Si₅₀Ba₃₃Ti₁₇ oxide", "family": "silicate glasses and oxynitrides", "design": {"base": "Si", "second": "Ba", "second_percent": 33, "third": "Ti", "third_percent": 17, "fourth": null, "fourth_percent": 0, "nitrogen": 0}, "nominal_atomic_percent": {"Ba": 12.36, "O": 62.55, "Si": 18.73, "Ti": 6.37}, "method": "The learned potential PET-MAD-S 1.6 cooled 6 melts of about 100 atoms (starting temperature 3700 to 4300 K) at 82 to 95 K/ps, with its pressure corrected to DFT's, to 45% of their starting temperature, and then to 300 K in a few ps. r²SCAN+rVV10 then relaxed each glass's atoms and volume at 0 K. Springs kept the hot anions from pairing. So fast a quench leaves more disorder than a real glass has, and the composition may really crystallise or unmix. VASP then calculated the cells in r²SCAN+rVV10 at one k-point, without spin. A cell counts as relaxed if no force is over 0.15 eV/Å. A learned potential proposes how the ions follow a strain or a field, and directions in which it slides are pinned. That can leave one cell's modulus a fifth too high. The moduli are Voigt's averages, an upper bound. Neighbours are counted within 1.32 times the cation's usual distance to its three nearest anions, and their means are over the cations. The mean bond length averages each kind of bond's median. The formation energy is from the elements' crystals and molecules, whose runs had their own cutoff and k-meshes, with no correction. The electrons' responses are plain r²SCAN's. The spectrum is of independent electrons on a finer mesh, with the empty bands raised by HSE06's shift. Tauc's line is fitted where α is 30,000 to 200,000 per cm, and no gap is given where it ends well below the cells' lowest transitions. The index is at 633 nm, from ε∞ in a finite field, with that spectrum's dispersion.", "check_against_measurements": {"summary": "Against measurements on dense films and bulk glasses of oxides and oxynitrides, this method's mean error, and its root-mean-square error in a change, were: density 1% low and 5% (45 cases); Young's modulus 18% low and 21% (29 cases); index 1% high and 3% (34 cases); dielectric constant κ 3% low and 37% (76 cases); Tauc gap 13% low and 23% (31 cases, and 1 with no value). Over amorphous materials of all sorts, they were 1% high and 2% for 50 bond lengths, and 1% high and 13% for 53 coordination numbers. No formation energy or thermal conductivity was compared.", "properties": {"density": {"bar": "met", "least_change_taken_as_resolved": "12%"}, "Young's modulus": {"bar": "missed, with an error in a change of 21% (23% among films), against a bar of 11% and 64% for predicting no change", "least_change_taken_as_resolved": "26%"}, "refractive index": {"bar": "missed, with an error in a change of 4.1% among films, against a bar of 3.5% and 19% for predicting no change", "least_change_taken_as_resolved": "7%"}, "dielectric constant κ": {"bar": "missed, with an error in a change of 37% (45% among films), against a bar of 15% and 90% for predicting no change", "least_change_taken_as_resolved": "57%"}, "Tauc gap": {"bar": "missed, with an error in a change of 23%, against a bar of 9% and 39% for predicting no change", "least_change_taken_as_resolved": "26%"}, "mean bond length": {"bar": "missed, with an error in a change of 2.7% among films, against a bar of 2% and 22% for predicting no change", "least_change_taken_as_resolved": "4%"}, "mean coordination number": {"bar": "missed, with an error in a change of 13% (15% among films), against a bar of 10% and 69% for predicting no change", "least_change_taken_as_resolved": "17%"}}}, "density_g_per_cm3": {"mean": 3.864, "standard_error": 0.051, "cells": 6}, "youngs_modulus_gpa": {"mean": 57.171, "standard_error": 3.977, "cells": 6}, "refractive_index": {"mean": 1.737, "standard_error": 0.008, "cells": 4}, "static_dielectric_constant": {"mean": 10.178, "standard_error": 0.426, "cells": 4}, "tauc_gap_ev": {"mean": 4.436, "standard_error": 0.156, "cells": 4}, "mean_coordination": {"mean": 5.464, "standard_error": 0.069, "cells": 6}, "mean_bond_length_angstrom": {"mean": 2.245, "standard_error": 0.012, "cells": 6}, "formation_energy_ev_per_atom": {"mean": -3.188, "standard_error": 0.006, "cells": 6}, "reuss_lower_bound_on_youngs_modulus_gpa": 41.31, "neighbours": {"Ba": {"O": {"number": 7.905, "median_distance_angstrom": 2.824}}, "O": {"Ba": {"number": 1.564, "median_distance_angstrom": 2.824}, "Si": {"number": 1.206, "median_distance_angstrom": 1.635}, "Ti": {"number": 0.503, "median_distance_angstrom": 1.907}}, "Si": {"O": {"number": 4.027, "median_distance_angstrom": 1.635}}, "Ti": {"O": {"number": 4.947, "median_distance_angstrom": 1.907}}}, "spectrum": {"note": "Near and below the gap it includes the defect states that so fast a quench leaves.", "photon_energy_ev": [3.4, 3.9, 4.4, 4.9, 5.4, 5.9, 6.4, 6.9, 7.4], "epsilon_2": [0.0, 0.001, 0.015, 0.08, 0.349, 0.798, 1.082, 1.236, 1.358]}, "notes_on_the_results": {"remarks": ["HSE06's highest filled and lowest empty levels at Γ, which may be a defect's, lie 4.31, 3.83, 4.07, 4.37 eV apart in the cells. It puts the six levels on each side of the gap 1.29 eV further apart, on average, than r²SCAN does.", "Tauc's line is fitted to the cells' mean r²SCAN spectrum of independent electrons, raised by that much, where α is 30,000 to 200,000 cm⁻¹. α first reaches 10,000 cm⁻¹ at 4.90 eV and 100,000 cm⁻¹ at 5.80 eV.", "The cells' own indices are 1.729, 1.721, 1.757, 1.742, and those cells' mean density is 3.886 g/cm³."]}, "run_times": ["melt and quench on the learned potential PET-MAD-S 1.6 (with VASP's single points, to correct its pressure), 6 runs (99 to 101 atoms): 5,799 to 6,661 s each on 4 vCPUs (AMD EPYC, Intel Xeon).", "r²SCAN+rVV10 relaxation in VASP, 6 runs (99 to 101 atoms): 380 to 3,489 s each on 16 vCPUs (AMD EPYC, Intel Xeon).", "r²SCAN response to a field in VASP, 4 runs (99 to 101 atoms): 896 to 2,699 s each on 16 vCPUs (AMD EPYC, Intel Xeon).", "r²SCAN response to a field in VASP (again, by damped steps, as the Born charges had missed their sum rule) (99 atoms): 2,533 s on 16 vCPUs (AMD EPYC).", "r²SCAN+rVV10 force constants in VASP, 4 runs (99 to 101 atoms): 518 to 901 s each on 16 vCPUs (AMD EPYC, Intel Xeon).", "r²SCAN+rVV10 elastic constants in VASP, 6 runs (99 to 101 atoms): 1,002 to 1,809 s each on 16 vCPUs (AMD EPYC).", "HSE06 levels in VASP, 4 runs (99 to 101 atoms): 192 to 333 s each on 16 vCPUs (AMD EPYC, Intel Xeon).", "r²SCAN optical spectrum in VASP, 4 runs (99 to 101 atoms): 847 to 978 s each on 16 vCPUs (AMD EPYC, Intel Xeon)."]}